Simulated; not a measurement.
{"formula": "BaCaAu2Zn2", "space_group": "P-3m1", "property": "plasma frequency and Fermi velocity", "method": {"name": "r²SCAN", "program": "The DFT code and BoltzTraP2 26.3.1", "known_error": "In our tests on 28 metals, its plasma frequencies missed the measured ones by 13% in the median and were mostly too high, most of all in the magnets Fe and FeSn, at 1.7 and 2.6 times the measured."}, "notes": ["BoltzTraP2 interpolated the bands from 415 irreducible k-points. The sums over the Fermi surface are at 300 K, without spin–orbit coupling. The plasma frequency is Drude's, unscreened. All electrons are taken to have one mean free path λ, which isn't calculated. Correlations that make electrons heavier are left out."], "structure": {"cell": {"a": 4.59, "c": 8.099}, "sites": [["Ba", "1a", 0, 0, 0], ["Ca", "1b", 0, 0, 0.5], ["Au", "2d", "1/3", "2/3", 0.2946], ["Zn", "2d", "1/3", "2/3", 0.7033]], "relaxed_in": "r²SCAN", "starting_structure": "a calculated one from the Alexandria database"}, "values": {"plasma_frequency_eV": 4.52, "rms_fermi_velocity_1e5_m_per_s": 5.5, "resistivity_times_mean_free_path_1e-16_ohm_m2": 16.3, "lowest_plasma_frequency_eV": 2.21, "highest_plasma_frequency_eV": 5.31, "resistivity_times_mean_free_path_along_best_axis_1e-16_ohm_m2": 12.6, "resistivity_times_mean_free_path_along_worst_axis_1e-16_ohm_m2": 38.0}, "ground_state": {"method": "r²SCAN", "program": "dft", "energy_above_hull_meV_per_atom": 1, "magnetic_order": "none"}, "notes_on_the_results": {"notes": ["The plasma frequency is 5.31 eV in the ab plane and 2.21 along c, with a root mean square of 4.52. On their own k-mesh, these sums have 0.64 states per eV and atom at the Fermi level.", "The resistivity times λ is 12.6 × 10⁻¹⁶ Ω m² in the ab plane and 38.0 along c, with a harmonic mean of 16.3."]}, "run_times": {"this_property": ["r²SCAN single point with band energies, 2 runs (6 atoms, 375 k-points): 14 s (bands at 69 k-points) and 22 s (bands at 168 k-points) on 4 vCPUs (AMD EPYC).", "r²SCAN single point with band energies, 3 runs (6 atoms, 375 k-points): from 10 s (bands at 415 k-points) to 11 s (bands at 320 k-points) on 16 vCPUs (AMD EPYC), summing to 31 s.", "BoltzTraP2, band interpolation and Boltzmann transport, 3 runs (6 atoms, 5 bands): from 6 s (415 irreducible k-points) to 9 s (168 irreducible k-points) on 4 vCPUs (AMD EPYC), summing to 24 s.", "Together these used 12 vCPU-minutes."]}}